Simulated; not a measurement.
{"formula": "IrPdPt6", "space_group": "P4/mmm", "property": "magnetic ordering temperature, exchange couplings and magnons", "method": {"name": "r²SCAN linear response, with a classical Monte Carlo", "program": "The DFT code and UppASD 6.0.2"}, "notes": ["The spins are turned slightly, with all the electrons free to relax, and the energy is mapped on E = −Σ J e·e over pairs of unit vectors, so a positive J favours parallel spins.", "The Curie–Weiss temperature is much rougher than an ordering temperature, and can have the wrong sign where couplings compete.", "A coupling's neighbours are the number of such pairs that an atom of its first site has, on average.", "An element's sites are numbered as they come in the structure.", "The values leave out spin–orbit coupling."], "caution": "Some of these results are doubtful; see the notes after them.", "structure": {"cell": {"a": 3.926, "c": 7.841}, "sites": [["Ir", "1a", 0, 0, 0], ["Pd", "1b", 0, 0, 0.5], ["Pt", "1c", 0.5, 0.5, 0], ["Pt", "1d", 0.5, 0.5, 0.5], ["Pt", "4i", 0, 0.5, 0.2469]], "relaxed_in": "r²SCAN", "starting_structure": "a calculated one from the Alexandria database"}, "values": {"curie_temperature_K": 160, "mean_field_temperature_K": 196, "curie_weiss_temperature_K": 183, "model_keeps_the_order": true, "magnon_bandwidth_meV": 454, "mean_spins_with_what_they_induce_μB": {"Ir": 0.59, "Pt1": 0.26, "Pt2": 0.45, "Pt3": 0.25}, "chief_couplings": [{"pair": "Ir–Pt3", "distance_Å": 2.76, "neighbours": 8, "J_meV": 5.63}, {"pair": "Ir–Pt3", "distance_Å": 4.8, "neighbours": 16, "J_meV": 0.66}, {"pair": "Pt1–Pt3", "distance_Å": 2.76, "neighbours": 8, "J_meV": 2.76}, {"pair": "Ir–Pt1", "distance_Å": 2.78, "neighbours": 4, "J_meV": 4.54}, {"pair": "Pt3–Pt3", "distance_Å": 2.78, "neighbours": 4, "J_meV": 2.94}, {"pair": "Pt3–Pt3", "distance_Å": 3.87, "neighbours": 1, "J_meV": -0.97}, {"pair": "Pt2–Pt3", "distance_Å": 2.79, "neighbours": 8, "J_meV": 4.81}, {"pair": "Pt2–Pt2", "distance_Å": 5.55, "neighbours": 4, "J_meV": 2.42}]}, "ground_state": {"method": "r²SCAN", "program": "dft", "energy_above_hull_meV_per_atom": 37, "magnetic_order": "ferromagnetic"}, "notes_on_the_results": {"notes": ["In this calculation it is a metal. The moment on Pd (0.18 μB) counts as induced, and not as a spin. Induced moments are by Hirshfeld's partitioning.", "All of one atom's couplings add up to: Ir +72.1, Pt1 +41.9, Pt2 +60.6, Pt3 +41.9 meV. The model fades them out between 12 and 24 Å, and each sum is of the faded ones, though the chief couplings are given whole. Couplings that aren't listed change these sums markedly.", "In the model this order is stable against every small turn, so no spiral, canting or other order lies lower.", "Moments this small change their size as they turn, which the model leaves out, so the temperatures may be wrong by a factor of two or more. Couplings that oppose this order cancel 34% of those that favour it. The Monte Carlo's figure is sensitive to errors in that share.", "The magnons are from linear spin-wave theory without anisotropy, and the stiffness D of ħω = Dq² is 543 meV Å², the geometric mean of three principal values that run from 460 to 590. That is an exchange stiffness A of 4.1 pJ/m. But the long waves depend too much on distant couplings for that to be given as a value. The higher magnons would be broadened by the electrons' spin flips. The model holds these small moments at a fixed size, so its magnons may be far off.", "The response is on a k-mesh of 1,183 points, with a smearing of 0.1 eV.", "A metal's distant couplings converge slowly. In our test on 142 metals of up to 16 atoms, by the force theorem, a k-mesh 1.5 times as fine, with the couplings faded out by 36 Å, changed the mean-field temperature by a median 1%. It changed those stiffnesses and magnon speeds that we would give as values by a median 3%, and one in ten by over 14%, and it reversed the order's stability against small turns in 9 of the metals.", "The remaining notes are on the crystal's structure and ground state.", "DFT often gives a metal weak moments that the real one lacks, so this one's may not be real.", "The ground state leaves out spin–orbit coupling, which is strong on Ir, and can change or remove the moments, and with them the order and any gap."]}, "run_times": {"this_property": ["r²SCAN single point (8 atoms, 128 k-points, spin-polarised, light settings): 12 s on 4 vCPUs (AMD EPYC).", "r²SCAN single point with exchange couplings (8 atoms, 1,183 k-points, spin-polarised): 7.8 min on 16 vCPUs (Intel Xeon).", "UppASD, classical Heisenberg Monte Carlo temperature scan with the model's ground state and spin waves (7 spins and 11,687 couplings per cell, supercells of some thousands of spins): 10 min on 4 vCPUs (AMD EPYC).", "Together these used 2.8 vCPU-hours."]}}